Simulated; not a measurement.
{"material": "ZnO with Ce on 2.08% of the cation sites and compensating vacancies on 2.08% of the cation sites, stress-free", "series": ["ZnO with 1 X on cation sites and 1 cation vacancy, in a cell of 48 formula units, stress-free: the element X changes", "ZnO with n Ce on cation sites and n cation vacancies, in a cell of 48 formula units, stress-free: the number n changes"], "method": "Plane-wave PAW DFT in our DFT code, with static nuclei, in a neutral periodic cell of 48 formula units, Zn46CeO48. Structures were searched with the learned potential PET-MAD, which also proposed the steps, and relaxed on r²SCAN+rVV10's forces at the k-point (¼, ¼, ¼). Values in r²SCAN, PBEsol and LDA are each relaxed again in that functional, on its own lattice, and HSE06's are single points on the r²SCAN+rVV10 structures. Energies, gaps and charges are taken on four k-points that include Γ, after a search for lower electronic states, which also tries spin in the main method, and in the others if the gap is narrow. A gap is between the last filled and the first empty level there, a defect's included. The smooth cutoff is centred at 570 eV, or 510 eV in HSE06. The cell's size and c/a are free, and it keeps its hexagonal shape. The cations are in one fixed quasi-random arrangement. Coordinations are Hoppe's effective ones, with their weighted bond lengths. The dopants' and vacancies' sites aren't searched again in the reversed state, so it can differ in energy. Uniform reversal is a climbing elastic band on which the columns of atoms along c are held in step. The atoms are otherwise free. A barrier is its top over the starting state. That top wasn't tested for a second unstable direction, so a lower way may lie beside it. The polarisation is half the charge that a reversal moves along c, by Berry phases. Those phases, and the images' and the reversed state's energies, are at (¼, ¼, ¼). The steepest slope is the field along c at which the band's own path would run downhill throughout. Nothing is relaxed in a field, so it only estimates the intrinsic coercive field. Real films switch by nuclei and moving walls, at lower fields. The free path holds no atoms, and its barrier depends on the cell's size. It was searched with PET-MAD, on which its way between the saddles rests. The other methods have only the saddle that is highest in the main one.", "known_errors": ["The checks against measurements give mean differences, for r²SCAN+rVV10 unless another method is named. Our marks were set beforehand. A value's is in brackets, and changes between compositions or stresses have to be within 50% of their size, with 80% going the right way.", "The polarisation, against the remanent one of AlScN, AlBN, AlYN, AlGdN, GaScN and ZnMgO films: 7% off on 15 values (mark 10%); the changes are 37% off; 6 of 6 go the right way. This met our marks.", "The steepest slope of a uniform reversal's energy against its polarisation, in stress-free cells, against alloy films' coercive fields: 4.0 times as large on 9 values (mark 50%). This missed our marks. In clamped AlScN it's 6 times. Films switch by nuclei and moving walls.", "That slope's relative changes, against those of coercive fields: the changes are 39% off; 12 of 14 go the right way. This met our marks.", "Barriers have no measured values. Other dopants weren't checked, nor the effects of vacancies.", "VASP's r²SCAN+rVV10 differs by 1% on 6 barriers (of 228 meV per formula unit on average).", "In undoped crystals, on 24 barriers (of 409 meV per formula unit on average), the differences from the RPA are 3% for r²SCAN+rVV10, 4% for r²SCAN, 8% for PBEsol, 4% for LDA and 2% for HSE06.", "The free path is searched twice, the second time harder, and the lower sound one is kept. ", "Our DFT code warns that the Berry phases' mesh is coarse, but 2×2×4 k-points changed 7 polarisations by 0.2% at most.", "Another quasi-random arrangement of the dopants changed 12 uniform barriers by 4% on average, and 19 meV per formula unit at most."], "starting_state": {"r²SCAN+rVV10": {"a_A": 3.219, "c_A": 5.22, "c_over_a": 1.622, "mean_u": 0.3761, "least_and_most_buckling_of_a_column_A": [0.63, 0.72], "volume_per_cation_site_A3": 23.43, "by_element": {"Zn": {"coordination": 4.0, "bond_A": 1.966, "bader_charge_e": 1.29}, "Ce": {"coordination": 4.4, "bond_A": 2.204, "bader_charge_e": 2.34}, "O": {"coordination": 3.9, "bond_A": 1.969, "bader_charge_e": -1.28}}}, "gap_eV": {"r²SCAN+rVV10": 1.21, "HSE06": 2.56}}, "uniform_reversal": {"by the layered hexagonal structure": {"motion": "Each buckled layer flattens, and buckles the other way.", "barrier_meV_per_formula_unit": {"r²SCAN+rVV10": 110.1, "r²SCAN": 117.7, "PBEsol": 118.6, "LDA": 125.4, "HSE06": 134.5}, "polarisation_uC_per_cm2": {"r²SCAN+rVV10": 88.6, "r²SCAN": 88.0, "PBEsol": 88.9, "LDA": 91.5}, "steepest_slope_as_a_field_there_and_back_MV_per_cm": {"r²SCAN+rVV10": [16.9, 17.0], "r²SCAN": [17.9, 17.9], "PBEsol": [18.4, 18.6], "LDA": [18.8, 19.1]}, "reversed_state's_energy_meV_per_formula_unit": {"r²SCAN+rVV10": -0.1, "r²SCAN": -0.1, "PBEsol": -0.1, "LDA": -0.1}, "r²SCAN+rVV10": {"anions'_mean_travel_against_the_cations_A": 1.293, "effective_charge_of_an_anion_over_that_travel_e": -2.0, "images": {"charge_switched_uC_per_cm2": [0.0, 6.5, 15.1, 26.6, 42.1, 62.6, 88.6, 114.4, 134.8, 150.4, 162.0, 170.7, 177.2], "energy_meV_per_formula_unit": [0.0, 7.3, 27.1, 54.9, 83.9, 104.5, 110.4, 104.7, 84.3, 55.4, 27.3, 7.3, -0.1], "largest_force_left_eV_per_A": 0.07}}, "top": {"r²SCAN+rVV10": {"a_A": 3.41, "c_A": 4.455, "c_over_a": 1.307, "mean_u": 0.5, "least_and_most_buckling_of_a_column_A": [0.0, 0.0], "volume_per_cation_site_A3": 22.43, "by_element": {"Zn": {"coordination": 4.4, "bond_A": 2.02, "bader_charge_e": 1.31}, "Ce": {"coordination": 3.9, "bond_A": 2.166, "bader_charge_e": 2.29}, "O": {"coordination": 4.3, "bond_A": 2.023, "bader_charge_e": -1.3}}}, "gap_eV": {"r²SCAN+rVV10": 1.42, "HSE06": 2.69}}}}, "lowest_free_path_found": {"search": "PET-MAD relaxed 10 paths, towards 1 reversed state. The one that was kept, by its r²SCAN+rVV10 top, began as the route by the layered hexagonal structure, taken by single columns. It has 22 high summits in PET-MAD, of which r²SCAN+rVV10 refined 1.", "barrier_meV_per_formula_unit": {"r²SCAN+rVV10": 60.7, "r²SCAN": 54.9, "PBEsol": 52.9, "LDA": 60.4, "HSE06": 47.4}, "r²SCAN+rVV10": {"barrier_eV_per_cell": 2.91, "barrier_over_the_lowest_uniform_one": 0.55, "columns_at_the_top": {"under a fifth of the way": 13, "on their way": 1, "over four fifths of the way": 10}}, "top": {"r²SCAN+rVV10": {"a_A": 3.241, "c_A": 5.271, "c_over_a": 1.626, "mean_u": 0.4814, "least_and_most_buckling_of_a_column_A": [-0.66, 0.75], "volume_per_cation_site_A3": 23.97, "by_element": {"Zn": {"coordination": 3.9, "bond_A": 1.962, "bader_charge_e": 1.29}, "Ce": {"coordination": 4.5, "bond_A": 2.204, "bader_charge_e": 2.34}, "O": {"coordination": 3.8, "bond_A": 1.965, "bader_charge_e": -1.28}}}, "gap_eV": {"r²SCAN+rVV10": 1.22, "HSE06": 2.62}}}, "changes": {"from": "ZnO, stress-free", "the barrier to uniform reversal by the layered hexagonal structure, in meV per formula unit": {"r²SCAN+rVV10": 2.5, "r²SCAN": -1.1, "PBEsol": -3.1, "LDA": 1.0, "HSE06": 3.3, "methods_agree_on_the_sign": "no"}, "the barrier on the lowest free path found, in meV per formula unit": {"r²SCAN+rVV10": -6.2, "r²SCAN": -7.0, "PBEsol": -6.9, "LDA": -6.8, "HSE06": -8.3, "methods_agree_on_the_sign": "yes"}, "the polarisation that reverses by the layered hexagonal structure, in μC/cm²": {"r²SCAN+rVV10": 3.2, "r²SCAN": 3.1, "PBEsol": 3.3, "LDA": 3.2, "methods_agree_on_the_sign": "yes"}}, "r²SCAN+rVV10_structure_at_the_top_by_the_layered_hexagonal_structure": {"cell_A": [[10.23, 0.0, 0.0], [0.0, 11.813, 0.0], [0.0, 0.0, 8.911]], "fractional_positions": {"Zn": "0.9864 0.9972 0.9687; 0.1768 0.2481 0.9688; 0.0182 0.1611 0.2225; 0.1730 0.4039 0.2405; 0.9675 0.9886 0.4687; 0.0182 0.1611 0.7150; 0.1730 0.4039 0.6969; 0.0098 0.4929 0.9687; 0.1654 0.7404 0.9687; 0.9962 0.6593 0.2176; 0.1513 0.9062 0.2060; 0.0050 0.4962 0.4687; 0.1635 0.7379 0.4687; 0.9962 0.6593 0.7199; 0.1512 0.9062 0.7314; 0.3199 0.0048 0.9685; 0.5271 0.2560 0.9687; 0.3581 0.1816 0.2025; 0.5097 0.4229 0.2172; 0.5402 0.2635 0.4687; 0.3581 0.1817 0.7349; 0.5098 0.4229 0.7202; 0.3348 0.4946 0.9687; 0.4949 0.7541 0.9687; 0.3339 0.6614 0.2186; 0.4792 0.9220 0.2284; 0.3400 0.4974 0.4687; 0.4938 0.7575 0.4687; 0.3339 0.6614 0.7188; 0.4792 0.9220 0.7090; 0.6517 0.9983 0.9687; 0.8506 0.2475 0.9687; 0.6865 0.1630 0.2191; 0.8400 0.4135 0.2190; 0.6448 0.0006 0.4687; 0.8621 0.2442 0.4687; 0.6865 0.1630 0.7183; 0.8399 0.4135 0.7185; 0.6764 0.5032 0.9687; 0.8318 0.7465 0.9687; 0.6610 0.6702 0.2185; 0.8171 0.9130 0.2149; 0.6793 0.5050 0.4687; 0.8294 0.7458 0.4687; 0.6610 0.6702 0.7189; 0.8171 0.9130 0.7225", "Ce": "0.2485 0.0594 0.4687", "O": "0.9886 0.9936 0.2172; 0.1829 0.2405 0.2057; 0.0255 0.1448 0.4687; 0.1723 0.4233 0.4687; 0.9886 0.9936 0.7202; 0.1829 0.2405 0.7316; 0.0107 0.1600 0.9687; 0.1730 0.4122 0.9687; 0.0074 0.4942 0.2165; 0.1648 0.7434 0.2177; 0.9935 0.6628 0.4687; 0.1389 0.9030 0.4687; 0.0074 0.4941 0.7209; 0.1648 0.7434 0.7197; 0.9968 0.6619 0.9687; 0.1592 0.9121 0.9687; 0.3111 0.0098 0.2235; 0.5253 0.2556 0.2152; 0.3765 0.1845 0.4687; 0.5127 0.4242 0.4687; 0.3111 0.0098 0.7140; 0.5254 0.2556 0.7222; 0.3572 0.1676 0.9687; 0.5088 0.4205 0.9687; 0.3389 0.4958 0.2183; 0.4946 0.7550 0.2190; 0.3334 0.6657 0.4687; 0.4743 0.9252 0.4687; 0.3389 0.4958 0.7190; 0.4946 0.7550 0.7184; 0.3336 0.6631 0.9687; 0.4831 0.9199 0.9687; 0.6522 0.9990 0.2173; 0.8522 0.2463 0.2249; 0.6895 0.1629 0.4687; 0.8389 0.4118 0.4687; 0.6522 0.9990 0.7201; 0.8522 0.2462 0.7125; 0.6852 0.1630 0.9687; 0.8379 0.4124 0.9687; 0.6776 0.5038 0.2180; 0.8321 0.7475 0.2177; 0.6591 0.6701 0.4687; 0.8073 0.9102 0.4687; 0.6776 0.5038 0.7194; 0.8321 0.7475 0.7197; 0.6612 0.6695 0.9687; 0.8204 0.9138 0.9687"}}, "run_times": ["one route's r²SCAN+rVV10 relaxations and elastic bands in our DFT code, with starts and steps from PET-MAD (95 atoms): 684 s on 8 vCPUs (AMD EPYC 9755).", "a search for paths with PET-MAD, and its r²SCAN+rVV10 saddles in our DFT code, 2 runs (95 atoms): 2,396 to 7,602 s each on 16 vCPUs (Intel Xeon 6975P-C, Intel Xeon Platinum 8259CL).", "r²SCAN+rVV10 single points in our DFT code, with a search for lower electronic states and Bader charges (95 atoms): 873 s on 8 vCPUs (AMD EPYC 9755).", "the phases, bands and saddle relaxed again in r²SCAN, in our DFT code, with steps from PET-MAD (95 atoms): 1,660 s on 8 vCPUs (AMD EPYC 9755).", "r²SCAN single points in our DFT code, with a search for lower electronic states (95 atoms): 360 s on 8 vCPUs (AMD EPYC 9755).", "the phases, bands and saddle relaxed again in PBEsol, in our DFT code, with steps from PET-MAD (95 atoms): 1,758 s on 8 vCPUs (AMD EPYC 9755).", "PBEsol single points in our DFT code, with a search for lower electronic states (95 atoms): 266 s on 8 vCPUs (AMD EPYC 9755).", "the phases, bands and saddle relaxed again in LDA, in our DFT code, with steps from PET-MAD (95 atoms): 707 s on 8 vCPUs (AMD EPYC 9755).", "LDA single points in our DFT code, with a search for lower electronic states (95 atoms): 344 s on 8 vCPUs (AMD EPYC 9755).", "HSE06 single points in our DFT code, with a search for lower electronic states (95 atoms): 57 s on one H100.", "r²SCAN+rVV10 single points in our DFT code, with a search for lower electronic states and Berry phases (95 atoms): 494 s on 8 vCPUs (AMD EPYC 9755).", "r²SCAN single points in our DFT code, with a search for lower electronic states and Berry phases (95 atoms): 536 s on 8 vCPUs (AMD EPYC 9755).", "PBEsol single points in our DFT code, with a search for lower electronic states and Berry phases (95 atoms): 490 s on 8 vCPUs (AMD EPYC 9755).", "LDA single points in our DFT code, with a search for lower electronic states and Berry phases (95 atoms): 441 s on 8 vCPUs (AMD EPYC 9755)."]}